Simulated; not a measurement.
{"formula": "GdGa6", "space_group": "P4/nbm", "property": "plasma frequency and Fermi velocity", "method": {"name": "r²SCAN", "program": "The DFT code and BoltzTraP2 26.3.1", "known_error": "In our tests on 28 metals, its plasma frequencies missed the measured ones by 13% in the median and were mostly too high, most of all in the magnets Fe and FeSn, at 1.7 and 2.6 times the measured."}, "notes": ["BoltzTraP2 interpolated the bands from 1296 irreducible k-points. The sums over the Fermi surface are at 300 K, without spin–orbit coupling. The plasma frequency is Drude's, unscreened. All electrons are taken to have one mean free path λ, which isn't calculated. Correlations that make electrons heavier are left out.", "These are the figures of the magnetic order that is given, and can change much with that order.", "The remaining notes are on the crystal's structure and ground state.", "r²SCAN can choose the wrong magnetic order in a metal."], "structure": {"origin_choice": 2, "cell": {"a": 5.948, "c": 7.541}, "sites": [["Gd", "2c", 0.75, 0.25, 0], ["Ga", "4g", 0.25, 0.25, 0.1612], ["Ga", "8m", 0.0591, 0.9409, 0.3488]], "relaxed_in": "r²SCAN", "starting_structure": "a calculated one from the Materials Project"}, "values": {"plasma_frequency_eV": 4.1, "rms_fermi_velocity_1e5_m_per_s": 9.51, "resistivity_times_mean_free_path_1e-16_ohm_m2": 29.5, "lowest_plasma_frequency_eV": 2.61, "highest_plasma_frequency_eV": 4.67, "resistivity_times_mean_free_path_along_best_axis_1e-16_ohm_m2": 23.6, "resistivity_times_mean_free_path_along_worst_axis_1e-16_ohm_m2": 58.4}, "ground_state": {"method": "r²SCAN", "program": "dft", "energy_above_hull_meV_per_atom": 0, "magnetic_order": "antiferromagnetic"}, "notes_on_the_results": {"notes": ["The plasma frequency is 4.67 eV in the ab plane and 2.61 along c, with a root mean square of 4.10. On their own k-mesh, these sums have 0.14 states per eV and atom at the Fermi level.", "The resistivity times λ is 23.6 × 10⁻¹⁶ Ω m² in the ab plane and 58.4 along c, with a harmonic mean of 29.5."]}, "run_times": {"this_property": ["r²SCAN single point with band energies, 10 runs (14 atoms, 432 k-points, spin-polarised): from 46 s (bands at 39 k-points) to 2.6 min (bands at 648 k-points) on 16 vCPUs (AMD EPYC), summing to 18 min.", "BoltzTraP2, band interpolation and Boltzmann transport, 5 runs (14 atoms, 18 bands): from 14 s (39 irreducible k-points) to 37 s (1,296 irreducible k-points) on 4 vCPUs (AMD EPYC), summing to 2.1 min.", "Together these used 5.0 vCPU-hours."]}}